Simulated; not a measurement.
{"formula": "SrIrGaSn", "space_group": "R3m", "property": "band gap", "method": {"name": "HSE06, without phonons or spin–orbit coupling", "program": "dft", "known_error": "In our tests HSE06 closed several narrow gaps, of up to 0.3 eV, and an optical one of 0.75 eV. A zero can also be false where the real crystal has a lower symmetry."}, "structure": {"cell": {"a": 4.383, "c": 17.395}, "sites": [["Sr", "3a", 0, 0, 0], ["Ir", "3a", 0, 0, 0.1944], ["Ga", "3a", 0, 0, 0.5518], ["Sn", "3a", 0, 0, 0.7997]], "relaxed_in": "r²SCAN", "starting_structure": "a calculated one from the Alexandria database"}, "values": {"band_gap_eV": 0.0, "band_gap_with_spin_orbit_eV": null}, "ground_state": {"method": "r²SCAN", "program": "dft", "energy_above_hull_meV_per_atom": 89, "band_gap_eV": 0.0, "band_gap_with_spin_orbit_eV": 0.0, "magnetic_order": "none"}, "notes_on_the_results": {"notes": ["HSE06 with spin–orbit coupling wasn't run, since so plain a metal would have no gap with it either."]}, "run_times": {"this_property": ["HSE06 single point with band energies (4 atoms, 196 k-points, bands at 5 k-points): 24 s on 16 vCPUs (AMD EPYC)."]}}